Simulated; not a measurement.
{"formula": "Mg2TiIn4", "space_group": "I4/mmm", "property": "plasma frequency and Fermi velocity", "method": {"name": "r²SCAN", "program": "The DFT code and BoltzTraP2 26.3.1", "known_error": "In our tests on 28 metals, its plasma frequencies missed the measured ones by 13% in the median and were mostly too high, most of all in the magnets Fe and FeSn, at 1.7 and 2.6 times the measured."}, "notes": ["BoltzTraP2 interpolated the bands from 126 irreducible k-points. The sums over the Fermi surface are at 300 K, without spin–orbit coupling. The plasma frequency is Drude's, unscreened. All electrons are taken to have one mean free path λ, which isn't calculated. Correlations that make electrons heavier are left out."], "values": {"plasma_frequency_eV": 4.76, "rms_fermi_velocity_1e5_m_per_s": 8.39, "resistivity_times_mean_free_path_1e-16_ohm_m2": 18.7}, "structure": {"cell": {"a": 6.261, "c": 8.112}, "sites": [["Mg", "4c", 0, 0.5, 0], ["Ti", "2a", 0, 0, 0], ["In", "8f", 0.25, 0.25, 0.25]], "relaxed_in": "r²SCAN", "starting_structure": "a calculated one from the Alexandria database"}, "ground_state": {"method": "r²SCAN", "program": "dft", "energy_above_hull_meV_per_atom": 22, "magnetic_order": "none"}, "notes_on_the_results": {"notes": ["On their own k-mesh, these sums have 0.28 states per eV and atom at the Fermi level.", "The resistivity times λ is 18.8 × 10⁻¹⁶ Ω m² in the ab plane and 18.6 along c, with a harmonic mean of 18.7."]}, "run_times": {"this_property": ["r²SCAN single point with band energies, 2 runs (7 atoms, 7×7×7 k-mesh): 14 s (bands at 59 k-points) and 14 s (bands at 126 k-points) on 4 vCPUs (AMD EPYC).", "r²SCAN single point with band energies (7 atoms, 7×7×7 k-mesh, bands at 320 k-points): 10 s on 16 vCPUs (AMD EPYC).", "BoltzTraP2, band interpolation and Boltzmann transport, 2 runs (7 atoms, 5 bands): 9 s (59 irreducible k-points) and 11 s (126 irreducible k-points) on 4 vCPUs (AMD EPYC).", "Together these used 5.9 vCPU-minutes."]}}